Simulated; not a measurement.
{"formula": "LaSiBO5", "space_group": "P3_121", "property": "elastic stiffness", "method": {"name": "r²SCAN, from the stresses under small strains with the atoms relaxed, at 0 K", "program": "dft", "known_error": "In our tests of r²SCAN on semiconductors and insulators without moments, the bulk modulus was typically 6% from the measured one (167 crystals), and the shear modulus 4%, mostly too high (57)."}, "notes": ["The remaining notes are on the crystal's structure and ground state.", "The gap in r²SCAN is typically 20 to 30% too narrow, by our tests."], "caution": "Some of these results are doubtful; see the notes after them.", "structure": {"cell": {"a": 6.839, "c": 6.797}, "sites": [["La", "3a", 0.3981, 0, "1/3"], ["Si", "3b", 0.4165, 0, "5/6"], ["B", "3a", 0.8917, 0, "1/3"], ["O", "3b", 0.9607, 0, "5/6"], ["O", "6c", 0.1371, 0.6042, 0.3308], ["O", "6c", 0.1526, 0.3434, 0.0289]], "relaxed_in": "r²SCAN", "starting_structure": "a measured one from the Crystallography Open Database"}, "values": {"bulk_modulus_GPa": null, "shear_modulus_GPa": null, "young_modulus_GPa": null, "poisson_ratio": null, "elastically_stable": null, "elastic_constants_GPa": null, "density_g_per_cm3": 4.67}, "ground_state": {"method": "r²SCAN", "program": "dft", "energy_above_hull_meV_per_atom": 0, "magnetic_order": "none"}, "notes_on_the_results": {"notes": ["A strain of about 1% moves atoms by up to 0.34 Å, too far for the stresses to be taken as linear in it, so there are no reliable elastic constants. The crystal is very soft along that motion, or unstable. Atoms of the site O1, counting that element's sites in the structure's order, move furthest, one of them roughly along [101], under the strain ε₁ = +1% (x along a and y in the plane of a and b).", "A linear fit to the stresses all the same gives, in GPa, C₁₁ = 186, C₁₂ = 41.7, C₁₃ = 143, C₃₃ = 270, C₄₄ = 70.0, C₁₄ = −4.7 (atoms relaxed under strains of about 1%, x along a and y in the plane of a and b). Hill's mean of those gives a bulk modulus of 125 GPa and a shear modulus of 57.0 GPa. These numbers may be far off, and don't count as results.", "The remaining notes are on the crystal's structure and ground state.", "The crystal's relaxation began in space group P3_1 with 24 atoms in the primitive cell, and ended within 0.03 Å of the higher symmetry of space group P3_121."]}, "run_times": {"this_property": ["r²SCAN relaxation in a fixed cell for the elastic constants, 4 runs (24 atoms, 81 k-points): from 88 s (7 steps) to 7.0 min (24 steps) on 16 vCPUs (Intel Xeon), summing to 15 min."]}}